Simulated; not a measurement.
{"formula": "CeAgCd2", "space_group": "Fm-3m", "property": "relaxed structure and formation energy", "method": {"name": "r²SCAN", "program": "dft", "known_error": "On alloys and other crystals with few anions or none in our tests, it missed measured formation enthalpies by 0.05 eV per atom and volumes by 1.5% on average."}, "notes": ["A learned potential took the relaxation's first steps, and DFT finished it. No distortion of lower symmetry was looked for, except any that an order of spins or orbitals brings, so the crystal may be unstable against one.", "The hull is built from a list of measured and predicted phases of these elements, in the same method. Most of those were relaxed by a learned potential and then loosely by DFT, which in a few left the potential's cell as it was.", "In our tests the cohesive energies of 22 transition metals missed by 0.4 eV per atom on average, and a compound carries its elements' errors in proportion.", "The states at the Fermi level are averaged over about 0.1 eV.", "The formation energy is relative to fcc Ce, fcc Ag and hcp Cd.", "A real form can lie above another if it is made at high pressure or temperature. DFT can also misrank two forms, as r²SCAN puts rutile above anatase, and hcp Co above bcc.", "r²SCAN leaves the 4f electron of trivalent Ce at the Fermi level, which can make an insulator a metal. A partly filled 4f shell has several states in r²SCAN, and a calculation can end in one that is up to 0.1 eV per atom above the lowest.", "r²SCAN can give a metal moments that are too large, or that the real one lacks, and can choose the wrong order.", "The moment on Ce is the spin alone, without the orbital moment, which opposes the spin and is usually larger."], "caution": "Some of these results are doubtful; see the notes after them.", "values": {"formation_energy_eV_per_atom": -0.228, "energy_above_hull_meV_per_atom": 65, "cohesive_energy_eV_per_atom": 2.47, "band_gap_eV": 0.0, "states_at_fermi_level_per_eV_per_atom": 0.46, "unenhanced_sommerfeld_coefficient_mJ_per_K2_per_mol_of_atoms": 1.08, "density_g_per_cm3": 8.4, "volume_Å3_per_atom": 23.38, "magnetic_order": "antiferromagnetic", "kind_of_order_is_decided_in_this_method": false, "net_moment_μB_per_formula_unit": 0.0, "dimensions_of_bonding": 3, "is_polar": false, "nearest_neighbours_Å": {"Ag–Cd": 3.12, "Ce–Cd": 3.12}, "neighbours": {"Ce": "8 Cd at 3.12 Å and 6 Ag at 3.60 Å", "Ag": "8 Cd at 3.12 Å and 6 Ce at 3.60 Å", "Cd": "4 Ce at 3.12 Å, 4 Ag at 3.12 Å and 6 Cd at 3.60 Å"}, "lowest_mixture_of_other_formulas": [{"formula": "CeCd2", "space_group": "P6/mmm", "share_of_atoms": 0.562, "formation_energy_eV_per_atom": -0.356, "structure_is_from": "the Materials Project"}, {"formula": "CeAg4Cd2", "space_group": "I4/mmm", "share_of_atoms": 0.438, "formation_energy_eV_per_atom": -0.202, "structure_is_from": "Alexandria"}], "energy_above_that_mixture_meV_per_atom": 60}, "structure": {"cell": {"a": 7.205}, "sites": [["Ce", "4a", 0, 0, 0], ["Ag", "4b", 0.5, 0.5, 0.5], ["Cd", "8c", 0.25, 0.25, 0.25]], "relaxed_in": "r²SCAN", "before_relaxation": {"source": "a calculated one from the Materials Project", "space_group": "Fm-3m", "cell": {"a": 7.244}, "sites": [["Ce", "4a", 0, 0, 0], ["Ag", "4b", 0.5, 0.5, 0.5], ["Cd", "8c", 0.25, 0.25, 0.25]]}}, "notes_on_the_results": {"notes": ["The crystal lies 65 meV per atom above another structure of this formula, one from Alexandria in space group Cmcm. That structure has a formation energy of −0.294 eV per atom and 23.9 Å³ per atom, and is listed with 8 atoms in its primitive cell. On its own mesh of k-points, that structure's gap is zero in r²SCAN.", "The relaxed crystal is itself among the listed phases, one from the Materials Project, and the Materials Project or the COD lists a sample in its space group.", "The magnetic order is undecided, since the lowest states are too close to rank with confidence."]}, "run_times": {"relaxation_and_ground_state": ["r²SCAN single point, 5 runs: from 9 s (4 atoms, 8×8×8 k-mesh, light settings) to 56 s (8 atoms, 256 k-points, spin-polarised, light settings) on 4 vCPUs (AMD EPYC), summing to 2.3 min.", "r²SCAN single point, 6 runs (spin-polarised): from 40 s (16 atoms, 128 k-points, light settings) to 3.4 min (16 atoms, 864 k-points) on 16 vCPUs (AMD EPYC), summing to 8.7 min.", "r²SCAN relaxation (4 atoms, 432 k-points, spin-polarised, 5 steps): 42 s on 4 vCPUs (AMD EPYC).", "r²SCAN relaxation, 5 runs (spin-polarised): from 57 s (4 atoms, 13×13×13 k-mesh, 4 steps) to 4.3 min (16 atoms, 864 k-points, 2 steps) on 16 vCPUs (AMD EPYC), summing to 11 min.", "r²SCAN single point with band energies, 3 runs (16 atoms, 864 k-points, bands at 70 k-points, spin-polarised): 2.1 to 3.4 min each on 16 vCPUs (AMD EPYC), summing to 8.3 min.", "Together these used 7.7 vCPU-hours."]}}